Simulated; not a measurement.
{"formula": "LiCoF4", "space_group": "P2_1/c", "property": "altermagnetism and spin splitting", "method": {"name": "r²SCAN+U (U = 2.3 eV on Co)", "program": "dft", "known_error": "Its classing of a given order agreed with a second analysis for all 137 antiferromagnets in our tests, so it is as sure as the calculated order and structure."}, "notes": ["In the calculated order, spins are opposed in all of the Co–Co pairs at 3.63 Å and in none at 4.65 Å. The real crystal's pattern can be another.", "The remaining notes are on the crystal's structure and ground state.", "In our tests on five chlorides and bromides, the gap in r²SCAN with a U was up to 1.5 eV too narrow. We have tested no fluoride, whose gap may be several eV too narrow.", "r²SCAN+U can choose the wrong magnetic order, or give one to a crystal that really has none."], "structure": {"cell": {"a": 5.431, "b": 4.653, "c": 5.567, "beta": 114.67}, "sites": [["Li", "2a", 0, 0, 0], ["Co", "2d", 0.5, 0, 0.5], ["F", "4e", 0.1739, 0.1853, 0.3678], ["F", "4e", 0.3541, 0.7078, 0.6607]], "relaxed_in": "r²SCAN+U (U = 2.3 eV on Co)", "starting_structure": "a measured one from the Crystallography Open Database"}, "values": {"is_altermagnet": false, "largest_spin_moment_within_a_sphere_μB": 3.09, "best_other_order_less_best_altermagnet_meV_per_magnetic_atom": -0.5}, "measured": ["Measured: ordered moment 3.62 μB (for Co, 2 K, neutron powder diffraction).", "Measured: ordered moment 3.62 μB (for Co, at 2 K, by neutron diffraction, on a powder)."], "ground_state": {"method": "r²SCAN+U", "program": "dft", "energy_above_hull_meV_per_atom": 0, "magnetic_order": "antiferromagnetic"}, "notes_on_the_results": {"notes": ["It isn't an altermagnet, since a translation takes one spin's atoms to the other's, which makes the two spins' bands the same at every k-point. Of the orders that were searched, the best altermagnet lies 0.5 meV per Co higher. That compares the best order of each sort on the structure and k-points of the search's rougher runs, and so leaves out what each gains by relaxing."]}}